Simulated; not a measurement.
{"formula": "V2W3Mo2", "space_group": "C2/m", "property": "plasma frequency and Fermi velocity", "method": {"name": "r²SCAN", "program": "The DFT code and BoltzTraP2 26.3.1", "known_error": "In our tests on 28 metals, its plasma frequencies missed the measured ones by 13% in the median and were mostly too high, most of all in the magnets Fe and FeSn, at 1.7 and 2.6 times the measured."}, "notes": ["BoltzTraP2 interpolated the bands from 12517 irreducible k-points. The sums over the Fermi surface are at 300 K, without spin–orbit coupling. The plasma frequency is Drude's, unscreened. All electrons are taken to have one mean free path λ, which isn't calculated. Correlations that make electrons heavier are left out."], "values": {"plasma_frequency_eV": 6.45, "rms_fermi_velocity_1e5_m_per_s": 7.21, "resistivity_times_mean_free_path_1e-16_ohm_m2": 9.09, "lowest_plasma_frequency_eV": 6.15, "highest_plasma_frequency_eV": 6.69, "resistivity_times_mean_free_path_along_best_axis_1e-16_ohm_m2": 8.63, "resistivity_times_mean_free_path_along_worst_axis_1e-16_ohm_m2": 9.63}, "structure": {"cell": {"a": 9.876, "b": 3.114, "c": 6.916, "beta": 97.73}, "sites": [["V", "4i", 0.1424, 0, 0.4307], ["W", "2a", 0, 0, 0], ["W", "4i", 0.2845, 0, 0.8512], ["Mo", "4i", 0.4289, 0, 0.2908]], "relaxed_in": "r²SCAN", "starting_structure": "a calculated one from the Alexandria database"}, "ground_state": {"method": "r²SCAN", "program": "dft", "energy_above_hull_meV_per_atom": 17, "magnetic_order": "none"}, "notes_on_the_results": {"notes": ["The plasma frequency is 6.69 eV along b, 6.51 at 19° from c and 6.15 at 19° from the normal to the bc plane, with a root mean square of 6.45. On their own k-mesh, these sums have 0.46 states per eV and atom at the Fermi level.", "The resistivity times λ is 8.63 × 10⁻¹⁶ Ω m² along b, 9.06 at 6° from c and 9.63 at 6° from the normal to the bc plane, with a harmonic mean of 9.09."]}, "run_times": {"this_property": ["r²SCAN single point with band energies, 18 runs (7 atoms, 450 k-points): from 8 s (bands at 208 k-points) to 22 s (bands at 1,565 k-points) on 16 vCPUs (AMD EPYC), summing to 4.5 min.", "BoltzTraP2, band interpolation and Boltzmann transport, 3 runs (7 atoms, 8 bands): from 12 s (208 irreducible k-points) to 22 s (1,527 irreducible k-points) on 4 vCPUs (Intel Xeon), summing to 46 s.", "BoltzTraP2, band interpolation and Boltzmann transport, 2 runs (7 atoms, 8 bands): 49 s (4,075 irreducible k-points) and 11 min (12,517 irreducible k-points) on 32 vCPUs.", "Together these used 7.5 vCPU-hours."]}}